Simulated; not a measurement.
{"material": "amorphous Ge₃₁Sb₇Se₆₂", "nominal_atomic_percent": {"Ge": 31.0, "Sb": 7.0, "Se": 62.0}, "how_its_cells_were_made": "A learned potential (a NEP) cooled 6 melts of about 100 atoms (starting temperature 1200 K) at 0.7 K/ps, under 0.3 GPa, and another, PET-MAD, annealed them. VASP, in r²SCAN+rVV10 without spin, then relaxed each glass's atoms and volume at 0 K. The melts were cooled under a load, which was chosen to bring six trial glasses near their measured densities. So fast a quench leaves more disorder than a real glass has, and the composition may really crystallise or unmix.", "cell": "Number 2 of 6. One cell's values scatter about the glass's.", "atoms_in_the_cell": {"Ge": 31, "Sb": 8, "Se": 62}, "structure": {"method": "A learned potential's quench, last relaxed in r²SCAN+rVV10 by our DFT code.", "cubic_cell_side_angstrom": 14.421, "positions_angstrom": {"Ge": [[14.17, 9.0, 3.64], [0.79, 8.62, 10.29], [1.1, 2.5, 14.28], [3.55, 7.36, 11.71], [6.06, 4.83, 8.28], [9.05, 13.22, 12.56], [4.42, 3.65, 12.21], [14.2, 1.88, 2.96], [6.32, 2.11, 13.22], [9.98, 5.12, 9.06], [4.81, 0.7, 2.94], [8.28, 13.39, 4.04], [4.9, 0.92, 10.06], [5.32, 4.25, 2.16], [2.63, 10.23, 10.24], [2.38, 0.07, 6.97], [0.35, 13.44, 1.25], [8.73, 9.56, 14.17], [6.87, 12.5, 0.95], [6.58, 4.34, 5.06], [8.72, 7.22, 6.5], [13.44, 0.66, 7.91], [2.74, 8.7, 3.61], [9.87, 6.87, 12.35], [12.46, 1.65, 1.24], [9.8, 1.91, 4.07], [10.8, 13.34, 9.54], [12.0, 9.71, 10.23], [11.51, 9.26, 5.01], [14.19, 2.64, 6.67], [0.18, 11.34, 12.93]], "Sb": [[5.36, 12.3, 7.2], [12.73, 13.26, 12.48], [4.31, 8.61, 7.3], [9.82, 6.21, 1.17], [13.27, 3.74, 10.13], [5.01, 8.03, 0.33], [6.93, 12.66, 10.97], [8.87, 10.65, 6.88]], "Se": [[7.8, 7.82, 1.4], [10.22, 0.47, 11.3], [0.33, 13.3, 7.07], [4.83, 2.27, 0.87], [1.08, 7.61, 2.28], [0.66, 14.14, 3.5], [7.84, 5.23, 9.97], [6.52, 10.86, 13.72], [12.39, 13.66, 0.92], [10.43, 2.63, 1.74], [2.96, 7.29, 5.51], [1.99, 3.81, 12.54], [5.36, 5.88, 12.04], [12.24, 10.2, 2.94], [10.97, 3.0, 9.24], [2.08, 2.28, 6.18], [4.68, 9.42, 2.5], [3.82, 13.41, 5.43], [7.91, 11.4, 2.81], [11.3, 6.56, 10.45], [1.91, 6.53, 10.2], [7.37, 0.91, 3.07], [7.66, 13.47, 6.34], [9.13, 4.88, 13.44], [2.49, 8.12, 13.66], [8.22, 8.48, 11.97], [0.87, 11.18, 0.82], [3.07, 14.07, 9.22], [1.68, 0.19, 14.07], [5.72, 10.18, 5.74], [14.1, 1.25, 10.1], [4.72, 9.22, 10.75], [4.69, 13.14, 1.46], [12.86, 12.18, 9.94], [13.22, 2.79, 13.73], [7.61, 4.41, 2.88], [6.51, 6.63, 5.78], [4.35, 3.19, 9.76], [11.51, 10.79, 6.79], [11.18, 0.0, 7.48], [9.27, 8.56, 4.59], [7.09, 0.37, 9.39], [1.43, 3.34, 2.08], [4.41, 3.79, 4.31], [12.95, 2.99, 4.65], [3.9, 5.81, 1.14], [11.32, 7.72, 14.05], [7.22, 3.07, 6.9], [14.15, 4.68, 7.86], [13.69, 8.83, 8.58], [4.95, 0.13, 12.34], [8.32, 14.29, 0.15], [9.12, 11.63, 9.49], [10.56, 13.97, 4.02], [10.76, 11.57, 13.01], [10.37, 5.57, 6.73], [1.42, 10.55, 4.36], [13.13, 7.58, 5.24], [2.08, 12.05, 11.62], [13.8, 9.14, 12.21], [2.73, 10.67, 7.89], [8.51, 8.5, 8.42]]}}, "density": {"method": "The volume that VASP's r²SCAN+rVV10 gave after the learned potential's quench.", "known_error": "It was about 4% under the measured density in 32 chalcogenide glasses and films.", "g_per_cm3": 4.5}, "thermal_conductivity": {"method": "Calculated by the harmonic theory of Allen and Feldman, in r²SCAN+rVV10 without spin, by our plane-wave PAW DFT code. That relaxed the cell's atoms again at its volume, to 0.003 eV/Å, and found its force constants by perturbation theory, at 300 eV and Γ. They were interpolated to 4×4×4 wavevectors, with the long-ranged forces of the Born charges. A mode's diffusivity sums its couplings to the others by the heat flux, and we gave that sum's delta function a Gaussian's standard deviation of 0.39 meV, which is four spacings of the lower half of the modes. The modes have Bose–Einstein statistics, and the structure is frozen at every temperature. Anharmonicity, the long free paths of sound waves, any electrons' heat and a film's interfaces are left out.", "known_error": "It usually reads low, and it failed its check on changes. For about 35 chalcogenide glasses and films at room temperature, it gave a median of about 0.75 of the measured value, and 0.6 to 1.15 for eight in ten. Most bulk selenides read about 0.7, as did Ge₂Sb₂Te₅, the best-measured film, while one laboratory's films and two Te-rich glasses mostly read high. It followed the changes among bulk Ge–Ga–Se glasses, but among like tellurides it did worse than assuming none. Other temperatures are unchecked, and many such glasses soften or crystallise below 600 K.", "at_300_k_w_per_m_k": 0.15, "along_x_y_and_z_at_300_k_w_per_m_k": [0.145, 0.128, 0.177], "by_temperature_w_per_m_k": {"100 K": 0.133, "150 K": 0.142, "200 K": 0.147, "250 K": 0.149, "300 K": 0.15, "400 K": 0.151, "500 K": 0.152, "600 K": 0.152}}, "dielectric_response": {"method": "Perturbation theory in r²SCAN+rVV10 by our DFT code, on one shifted k-point, with the ions' part from the harmonic modes at Γ. One soft mode can dominate that part in a cell.", "known_error": "These weren't checked against measurements, and defect levels in a quenched cell's gap can inflate them. In 99 chalcogenide cells the electronic constant was a median 6% above that of a method in VASP, and the static one 9%.", "electronic_dielectric_constant": 7.46, "static_dielectric_constant": 12.8, "mean_born_charges_e": {"Ge": 2.27, "Sb": 2.92, "Se": -1.51}}, "run_times": ["r²SCAN+rVV10 relaxation, perturbation theory with a field and Allen–Feldman sums in our DFT code (101 atoms): 733 s on 16 vCPUs (AMD EPYC)."]}